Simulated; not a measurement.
{"formula": "Ca2PbSnCl8", "space_group": "P2/m", "property": "refractive index and optical absorption", "method": {"name": "r²SCAN+rVV10 by independent particles, moved to HSE06's gap, without excitons, local fields, phonons or spin–orbit coupling", "program": "dft", "known_error": "In our tests on 54 crystals with direct gaps over 1.2 eV, it missed the refractive index measured below the gap by 3% on average, while Abbe numbers were about a quarter too high, and absorption near the edge was often only half the measured."}, "notes": ["If p, d or f levels of Pb form a band edge, spin–orbit coupling mixes them, which can brighten a weak or forbidden transition, though not one that parity forbids, and can shrink the spread between polarisations.", "The onsets share the error of HSE06's gap. In our tests on ten halides of Tl or Pb, HSE06 without spin–orbit coupling missed the measured gap by 0.3 eV on average, either way.", "In our tests on five halides of Tl or Pb, HSE06's gap with the coupling was 0.4 to 1.0 eV narrower than the measured one.", "Coordinates of k are in the reciprocal axes of the conventional cell.", "The remaining notes are on the crystal's structure and ground state.", "Without spin–orbit coupling, the gap in r²SCAN+rVV10 of a halide of Tl or Pb is typically about 10% too narrow.", "With spin–orbit coupling a gap in r²SCAN+rVV10 is usually too narrow, so it needn't be nearer the real one than the gap without."], "caution": "Some of these results are doubtful; see the notes after them.", "structure": {"cell": {"a": 6.322, "b": 8.418, "c": 6.563, "beta": 90.06}, "sites": [["Ca", "2i", 0, 0.2514, 0], ["Pb", "1g", 0.5, 0, 0.5], ["Sn", "1h", 0.5, 0.5, 0.5], ["Cl", "2m", 0.2353, 0, 0.1417], ["Cl", "2n", 0.2369, 0.5, 0.1473], ["Cl", "4o", 0.2431, 0.2539, 0.6573]], "relaxed_in": "r²SCAN+rVV10", "starting_structure": "a calculated one from the Alexandria database"}, "values": {"refractive_index_at_long_wavelengths": 1.89, "electronic_permittivity": 3.56, "refractive_index_at_589_nm": 1.94, "refractive_index_at_589_nm_by_polarisation": {"at 36° from c": 1.92, "at 36° from a": 1.94, "along b": 1.96}, "birefringence_at_long_wavelengths": 0.037, "birefringence_at_589_nm": 0.04, "abbe_number": 23, "onset_of_direct_absorption_at_1_per_μm_eV": 4.29, "onset_above_band_gap_eV": 0.27, "onset_of_direct_absorption_at_10_per_μm_eV": 4.67, "direct_absorption_at_589_nm_per_μm": 0, "efficiency_of_an_ideal_solar_cell_0.5_μm_thick_by_direct_absorption_percent": 0.0}, "ground_state": {"method": "r²SCAN+rVV10", "program": "dft", "energy_above_hull_meV_per_atom": 50, "magnetic_order": "none"}, "notes_on_the_results": {"notes": ["Every transition is moved up by 0.59 eV, which makes the least direct gap 4.05 eV, as in HSE06. The band gap in HSE06 is 4.01 eV, and without phonons nothing is absorbed between the two.", "The transition across r²SCAN+rVV10's least direct gap, at the zone-boundary point k = (0.5, 0, 0), is weak: its Kane energy 2|p|²/m is 0.20 eV, as a mean over polarisations. The first transition at that point whose mean Kane energy is 1 eV or more lies 0.99 eV higher.", "Some polarisation reaches 1 per μm at 4.13 eV, and at 4.75 eV all of them do, a spread of 0.61 eV. The first polarisation lies at 26° from a and the last along b, 90° apart.", "Up to 11 eV, the mean ε₂, smoothed by 0.1 eV, has peaks of 3.1 at 5.2 eV, 5.5 at 7.3 eV and 3.2 at 10.5 eV.", "Spin–orbit coupling, which is left out, narrows the least direct gap by 0.46 eV, and may move the onsets by as much."]}, "run_times": {"this_property": ["HSE06 single point with band energies (12 atoms, 16 k-points, bands at 4 k-points): 17 s on 16 vCPUs (Intel Xeon).", "r²SCAN+rVV10 single point with independent-particle optics (12 atoms, 54 k-points, 124 bands, k·p interpolation between the k-points): 1.9 min on 4 vCPUs (Intel Xeon).", "r²SCAN+rVV10 single point with independent-particle optics (12 atoms, 54 k-points, 1 k-point for the optics, 37 empty bands): 53 s on 4 vCPUs (Intel Xeon).", "Together these used 16 vCPU-minutes."]}}